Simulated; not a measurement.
{"formula": "Ca3Pt3Al8", "space_group": "C2/m", "property": "plasma frequency and Fermi velocity", "method": {"name": "r²SCAN", "program": "The DFT code and BoltzTraP2 26.3.1", "known_error": "In our tests on 28 metals, its plasma frequencies missed the measured ones by 13% in the median and were mostly too high, most of all in the magnets Fe and FeSn, at 1.7 and 2.6 times the measured."}, "notes": ["BoltzTraP2 interpolated the bands from 614 irreducible k-points. The sums over the Fermi surface are at 300 K, without spin–orbit coupling. The plasma frequency is Drude's, unscreened. All electrons are taken to have one mean free path λ, which isn't calculated. Correlations that make electrons heavier are left out."], "structure": {"cell": {"a": 15.752, "b": 4.42, "c": 9.008, "beta": 123.91}, "sites": [["Ca", "2a", 0, 0, 0], ["Ca", "4i", 0.2858, 0, 0.2949], ["Pt", "2c", 0, 0, 0.5], ["Pt", "4i", 0.3426, 0, 0.9994], ["Al", "4i", 0.1331, 0, 0.423], ["Al", "4i", 0.1457, 0, 0.8524], ["Al", "4i", 0.3467, 0, 0.7219], ["Al", "4i", 0.4937, 0, 0.3269]], "relaxed_in": "r²SCAN", "starting_structure": "a calculated one from the Alexandria database"}, "values": {"plasma_frequency_eV": 3.52, "rms_fermi_velocity_1e5_m_per_s": 5.68, "resistivity_times_mean_free_path_1e-16_ohm_m2": 24.5, "lowest_plasma_frequency_eV": 2.23, "highest_plasma_frequency_eV": 4.72, "resistivity_times_mean_free_path_along_best_axis_1e-16_ohm_m2": 13.7, "resistivity_times_mean_free_path_along_worst_axis_1e-16_ohm_m2": 54.2}, "ground_state": {"method": "r²SCAN", "program": "dft", "energy_above_hull_meV_per_atom": 85, "magnetic_order": "none"}, "notes_on_the_results": {"notes": ["The plasma frequency is 4.72 eV along b, 3.14 at 14° from the normal to the ab plane and 2.23 at 14° from a, with a root mean square of 3.52. On their own k-mesh, these sums have 0.27 states per eV and atom at the Fermi level.", "The resistivity times λ is 13.7 × 10⁻¹⁶ Ω m² along b, 32.1 at 15° from the normal to the ab plane and 54.2 at 15° from a, with a harmonic mean of 24.5."]}, "run_times": {"this_property": ["r²SCAN single point with band energies, 5 runs (14 atoms, 189 k-points): from 14 s (bands at 85 k-points) to 31 s (bands at 614 k-points) on 16 vCPUs (Intel Xeon), summing to 1.8 min.", "BoltzTraP2, band interpolation and Boltzmann transport, 3 runs (14 atoms, 7 bands): from 4 s (85 irreducible k-points) to 6 s (242 irreducible k-points) on 4 vCPUs (AMD EPYC), summing to 15 s.", "Together these used 29 vCPU-minutes."]}}